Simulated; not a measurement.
{"formula": "Si2ON2", "space_group": "Cmc2_1", "property": "the elastic constants, and the bulk, shear and Young's moduli", "method": {"name": "small strains, starting from the crystal as relaxed in r²SCAN+D3", "program": "our DFT code", "run_in": "r²SCAN+D3", "as_run": ["Our DFT code strained the relaxed crystal, in r²SCAN+D3."], "in_general": "The cell is strained slightly along each independent direction, its atoms are relaxed, and the elastic constants are read from the stresses, in the ground state's own method and magnetic order. The moduli are Hill's means for a dense polycrystal at 0 K. They say how a perfect crystal gives at first, and nothing of when it yields or breaks. Our DFT code, VASP or ABINIT gives the forces and stresses, and our own scripts fit the constants to them. Outside our DFT code they also relax the atoms, and they correct VASP's stress for its cutoff."}, "notes": ["Our DFT code strained the relaxed crystal, in r²SCAN+D3."], "structure": {"cell": {"a": 8.86, "b": 5.476, "c": 4.841}, "sites": [["Si", "8b", 0.1762, 0.1518, 0], ["O", "4a", 0, 0.2166, 0.0545], ["N", "8b", 0.2163, 0.1248, 0.6542]], "relaxed_in": "r²SCAN+D3", "starting_structure": "a measured one from the Crystallography Open Database"}, "values": {"bulk_modulus_in_GPa": 127, "shear_modulus_in_GPa": 101, "Young's_modulus_in_GPa": 240}, "notes_on_the_results": {"notes": ["Elastic constants in GPa (atoms relaxed under strains of about 1%, x along a and y in the plane of a and b): C₁₁ = 312, C₁₂ = 67.6, C₁₃ = 45.1, C₂₂ = 233, C₂₃ = 24.1, C₃₃ = 336, C₄₄ = 145, C₅₅ = 63.7, C₆₆ = 78.9.", "A polycrystal, by Hill's mean: bulk modulus 127 GPa, shear modulus 101 GPa, Young's modulus 240 GPa, Poisson's ratio 0.18."]}, "run_times": {"this_calculation": ["Our DFT code, r²SCAN+D3 relaxation in a fixed cell for the elastic constants, 6 runs (10 atoms, 160 k-points, 5 steps): 6 to 9 s each on 16 vCPUs (AMD EPYC), summing to 48 s.", "Our DFT code, r²SCAN+D3 relaxation in a fixed cell for the elastic constants (10 atoms, 160 k-points, 1 step): 6 s on 4 vCPUs (AMD EPYC).", "Together these used 13 vCPU-minutes."]}}